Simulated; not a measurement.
{"formula": "Mg2Pd4Pt2P", "space_group": "I4/mmm", "property": "relaxed structure and formation energy", "method": {"name": "r²SCAN", "program": "our DFT code", "known_error": "On alloys and other crystals with few anions or none in our tests, it missed measured formation enthalpies by 0.05 eV per atom and volumes by 1.5% on average. Its competing phases and elements may have used any of our builds. Put on one zero, their energies agreed within 0.13 meV per atom in nine of ten, but about one magnetic run in fifty ended in another state."}, "notes": ["A learned potential took the relaxation's first steps, and DFT finished it. No distortion of lower symmetry was looked for, except any that an order of spins or orbitals brings, so the crystal may be unstable against one.", "The values with spin–orbit coupling rest on a further run, with no atom moved. All the others leave it out. In our tests on six compounds, our DFT code and VASP differed by 0.01 eV per atom on average in the coupling's effect on the formation energy.", "The hull is built from a list of measured and predicted phases of these elements, in the same method. Most of those were relaxed by a learned potential and then loosely by DFT, which in a few left the potential's cell as it was.", "In our tests the cohesive energies of 22 transition metals missed by 0.4 eV per atom on average, and a compound carries its elements' errors in proportion.", "The states at the Fermi level are averaged over about 0.1 eV.", "Our list of phases has no other structure of this formula, so none was compared."], "caution": "Some of these results are doubtful; see the notes after them.", "structure": {"cell": {"a": 5.882, "c": 8.328}, "sites": [["Mg", "4d", 0, 0.5, 0.25], ["Pd", "8h", 0.2661, 0.2661, 0], ["Pt", "4e", 0, 0, 0.2643], ["P", "2a", 0, 0, 0]], "relaxed_in": "r²SCAN", "before_relaxation": {"source": "a calculated one from the Alexandria database", "space_group": "I4/mmm", "cell": {"a": 5.945, "c": 8.357}, "sites": [["Mg", "4d", 0, 0.5, 0.25], ["Pd", "8h", 0.2657, 0.2657, 0], ["Pt", "4e", 0, 0, 0.2654], ["P", "2a", 0, 0, 0]]}}, "values": {"formation_energy_eV_per_atom": -0.641, "energy_above_hull_meV_per_atom": 40, "cohesive_energy_eV_per_atom": 4.48, "band_gap_eV": 0.0, "states_at_fermi_level_per_eV_per_atom": 0.4, "unenhanced_sommerfeld_coefficient_mJ_per_K2_per_mol_of_atoms": 0.94, "density_g_per_cm3": 10.32, "volume_Å3_per_atom": 16.01, "magnetic_order": "none", "formation_energy_with_spin_orbit_eV_per_atom": -0.624, "band_gap_with_spin_orbit_eV": 0.0, "states_at_fermi_level_with_spin_orbit_per_eV_per_atom": 0.4, "dimensions_of_bonding": 3, "is_polar": false, "nearest_neighbours_Å": {"Pt–P": 2.2, "Pd–P": 2.21, "Mg–Pt": 2.94}, "neighbours": {"Mg": "4 Pt at 2.94 Å and 8 Pd at 2.95 Å [cuboctahedron]", "Pd": "1 P at 2.21 Å, 2 Pd at 2.75 Å, 2 Pt at 2.76 Å and 4 Mg at 2.95 Å", "Pt": "1 P at 2.20 Å, 4 Pd at 2.76 Å and 4 Mg at 2.94 Å", "P": "2 Pt at 2.20 Å and 4 Pd at 2.21 Å [PPt₂Pd₄ octahedron]"}, "shortest_distances_of_other_pairs_Å": {"Pt–Pt": 3.93}, "lowest_mixture_of_other_formulas": [{"formula": "MgPd5P", "space_group": "P4/mmm", "share_of_atoms": 0.622, "formation_energy_eV_per_atom": -0.608, "structure_is_from": "the Materials Project"}, {"formula": "MgPt", "space_group": "P4/mmm", "share_of_atoms": 0.222, "formation_energy_eV_per_atom": -0.912, "structure_is_by_analogy": true}, {"formula": "MgPt5P", "space_group": "P4/mmm", "share_of_atoms": 0.156, "formation_energy_eV_per_atom": -0.643, "structure_is_from": "the Materials Project"}], "energy_above_that_mixture_meV_per_atom": 40}, "notes_on_the_results": {"notes": ["In a separate calculation of its elastic constants at 0 K, a strain lowered the structure's energy, so it came out mechanically unstable. These values are for it undistorted.", "The formation energy is relative to hcp Mg, fcc Pd (ferromagnetic in r²SCAN, unlike the real metal; the moments lower that metal by about 10 meV per Pd atom), fcc Pt and black P (measured enthalpies usually start from red P or else from white P, which lies higher).", "No lower state came from starting with parallel or opposed spins."]}, "run_times": {"relaxation_and_ground_state": ["The learned potential PET-MAD, first guess at the structure, which DFT may not use (9 atoms): 11 s on 4 vCPUs (AMD EPYC).", "Our DFT code, r²SCAN single point, 9 runs: from 7 s (9 atoms, 6×6×6 k-mesh, light settings) to 26 s (18 atoms, 108 k-points, spin-polarised, light settings) on 4 vCPUs (AMD EPYC), summing to 2.3 min.", "Our DFT code, r²SCAN single point, 2 runs (18 atoms, 108 k-points, spin-polarised, light settings): 7 to 12 s each on 16 vCPUs (AMD EPYC).", "Our DFT code, r²SCAN relaxation (9 atoms, 7×7×7 k-mesh, 6 steps): 9 s on 16 vCPUs (AMD EPYC).", "Our DFT code, r²SCAN single point with band energies (9 atoms, 7×7×7 k-mesh, bands at 145 k-points): 10 s on 16 vCPUs (AMD EPYC).", "Our DFT code, r²SCAN single point with density of states (9 atoms, 5×5×5 k-mesh, 10×10×10 k-mesh for the density of states): 17 s on 4 vCPUs (AMD EPYC).", "Our DFT code, r²SCAN+SOC single point with density of states (9 atoms, 5×5×5 k-mesh, 10×10×10 k-mesh for the density of states): 18 s on 16 vCPUs (AMD EPYC).", "Together these used 26 vCPU-minutes."]}}